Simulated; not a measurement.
{"formula": "LaInGeSe4", "space_group": "P2_1", "property": "relaxed structure and formation energy", "method": {"name": "r²SCAN+rVV10", "program": "dft"}, "notes": ["A learned potential took the relaxation's first steps, and DFT finished it. No distortion of lower symmetry was looked for, except any that an order of spins or orbitals brings, so the crystal may be unstable against one.", "The hull is built from a list of measured and predicted phases of these elements, in the same method. Most of those were relaxed by a learned potential and then loosely by DFT, which in a few left the potential's cell as it was.", "A label such as Se1 counts that element's sites, in the structure's order.", "Our list of phases has no other structure of this formula, so none was compared.", "The gap in r²SCAN+rVV10 is typically 20 to 30% too narrow, by our tests."], "structure": {"cell": {"a": 6.873, "b": 7.046, "c": 8.628, "beta": 107.65}, "sites": [["La", "2a", 0.2317, 0, 0.0564], ["In", "2a", 0.2707, 0.9546, 0.5669], ["Ge", "2a", 0.2169, 0.5259, 0.8073], ["Se", "2a", 0.0089, 0.2539, 0.7678], ["Se", "2a", 0.0261, 0.2739, 0.2442], ["Se", "2a", 0.4151, 0.5683, 0.0836], ["Se", "2a", 0.4182, 0.5396, 0.6311]], "relaxed_in": "r²SCAN+rVV10", "before_relaxation": {"source": "a calculated one from the Open Quantum Materials Database", "space_group": "P2_1", "cell": {"a": 6.982, "b": 7.162, "c": 8.81, "beta": 106.73}, "sites": [["La", "2a", 0.2297, 0, 0.0559], ["In", "2a", 0.2693, 0.9583, 0.5694], ["Ge", "2a", 0.2249, 0.5308, 0.8149], ["Se", "2a", 0.02, 0.2577, 0.7772], ["Se", "2a", 0.0204, 0.2749, 0.2374], ["Se", "2a", 0.422, 0.5854, 0.0835], ["Se", "2a", 0.4292, 0.5477, 0.6409]]}}, "values": {"formation_energy_eV_per_atom": -1.056, "energy_above_hull_meV_per_atom": 120, "cohesive_energy_eV_per_atom": 4.16, "band_gap_eV": 1.17, "gap_is_direct": false, "least_direct_gap_eV": 1.32, "density_g_per_cm3": 5.36, "volume_Å3_per_atom": 28.44, "magnetic_order": "none", "dimensions_of_bonding": 3, "is_polar": true, "nearest_neighbours_Å": {"Ge–Se": 2.35, "La–Se": 3.03, "In–Se": 3.09}, "neighbours": {"La": "7 Se at 3.03 to 3.27 Å", "In": "7 Se at 3.09 to 3.58 Å [1 more Se at 4.24 Å]", "Ge": "4 Se (2 at 2.35, 1 at 2.36 and 1 at 2.38 Å) [GeSe₄ tetrahedron, angles 102 to 113°]", "Se1 and Se2": "1 Ge at 2.35 to 2.36 Å, 2 La at 3.07 to 3.12 Å and 2 In at 3.23 to 3.58 Å", "Se3": "1 Ge at 2.38 Å, 2 La at 3.06 and 3.27 Å and 1 In at 3.23 Å", "Se4": "1 Ge at 2.35 Å, 1 La at 3.03 Å and 2 In at 3.09 and 3.17 Å"}, "shortest_distances_of_other_pairs_Å": {"La–Ge": 3.62, "In–Ge": 3.75}, "lowest_mixture_of_other_formulas": [{"formula": "InGeSe3", "space_group": "P-31m", "share_of_atoms": 0.476, "formation_energy_eV_per_atom": -0.517, "structure_is_from": "OQMD"}, {"formula": "La3InSe6", "space_group": "Pnnm", "share_of_atoms": 0.476, "formation_energy_eV_per_atom": -1.953, "structure_is_by_analogy": true}, {"formula": "Ge", "share_of_atoms": 0.048}], "energy_above_that_mixture_meV_per_atom": 120}, "notes_on_the_results": {"notes": ["Through its 7 Se, La shares faces with 2 In, edges with 2 La and 3 Ge, and corners with 2 La, 6 In and 1 Ge. Through its 7 Se, In shares faces with 2 La, edges with 2 In and 2 Ge, and corners with 6 La, 2 In and 3 Ge. Through its 4 Se, Ge shares edges with 3 La and 2 In, and corners with 1 La and 3 In.", "The formation energy is relative to double hcp La, fcc In, diamond Ge and trigonal Se.", "No moments survive from a start with parallel spins.", "The band gap is indirect, from a point near k = (0, 0.25, 0.5) to the zone-boundary point k = (0.5, 0, −0.5). The least direct gap lies at a point near k = (0.07, 0, −0.42). Here k is in the reciprocal axes of the conventional cell."], "on_the_method": {"known_error": "On compounds with a large volume per atom in our tests, it missed measured formation enthalpies by 0.06 eV per atom and volumes by 1.7% on average. Its competing phases and elements may have used any of our builds. Put on one zero, their energies agreed within 0.13 meV per atom in nine of ten, but about one magnetic run in fifty ended in another state."}}, "run_times": {"relaxation_and_ground_state": ["The learned potential PET-MAD, first guess at the structure, which DFT may not use (14 atoms): 12 s on 4 vCPUs (Intel Xeon).", "r²SCAN+rVV10 single point (14 atoms, 24 k-points, spin-polarised): 36 s on 4 vCPUs (AMD EPYC).", "r²SCAN+rVV10 relaxation, 2 runs (14 atoms): 20 s (24 k-points, 8 steps) and 21 s (96 k-points, 2 steps) on 16 vCPUs (AMD EPYC).", "r²SCAN+rVV10 single point with band energies, 3 runs (14 atoms, 24 k-points): from 10 s (bands at 19 k-points) to 22 s (bands at 76 k-points) on 16 vCPUs (AMD EPYC), summing to 43 s.", "r²SCAN+rVV10 single point with band energies, 2 runs (14 atoms, 24 k-points, bands at 11 k-points): 22 to 23 s each on 4 vCPUs (AMD EPYC).", "Together these used 29 vCPU-minutes."]}}